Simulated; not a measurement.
{"formula": "NbNi3Se4", "space_group": "P-43m", "property": "band gap", "method": {"name": "HSE06, without phonons or spin–orbit coupling", "program": "dft", "known_error": "In our tests on 44 magnetic insulators of 3d metals, HSE06 missed the measured gap, mostly an edge of absorption, by 0.7 eV on average, and was usually too wide."}, "notes": ["HSE06 can open a false gap in a magnetic chalcogenide, pnictide or intermetallic compound of V, Cr, Fe, Co or Ni that is really a metal, or make a real gap far too wide: in one of our tests three times the measured one.", "The remaining notes are on the crystal's structure and ground state.", "Without a U, r²SCAN can turn an insulating sulfide or selenide with moments into a metal, as r²SCAN did GaV₄S₈ in our tests, though most such metals had no gap in HSE06 either.", "r²SCAN can give a metal moments that are too large, or that the real one lacks, and can choose the wrong order."], "caution": "Some of these results are doubtful; see the notes after them.", "structure": {"cell": {"a": 5.519}, "sites": [["Ni", "3c", 0, 0.5, 0.5], ["Nb", "1b", 0.5, 0.5, 0.5], ["Se", "4e", 0.2441, 0.2441, 0.2441]], "relaxed_in": "r²SCAN", "starting_structure": "a calculated one from the Alexandria database"}, "values": {"band_gap_eV": 1.65, "gap_type": "direct", "valence_top_at": "X", "conduction_bottom_at": "X", "least_direct_gap_eV": 1.65, "sizes_of_the_largest_moments_within_atomic_spheres_μB": {"Ni": 0.95}}, "ground_state": {"method": "r²SCAN", "program": "dft", "energy_above_hull_meV_per_atom": 60, "band_gap_eV": 0.0, "magnetic_order": "ferromagnetic"}, "notes_on_the_results": {"notes": ["Both edges belong to the minority spin.", "HSE06's state is the lower of two that were found with the d or f orbitals filled differently, by 154 meV per atom.", "The structure was relaxed as a metal's, since r²SCAN leaves it no gap."]}, "run_times": {"this_property": ["HSE06 single point with band energies (8 atoms, 5×5×5 k-mesh, bands at 12 k-points, spin-polarised): 5.9 min on 16 vCPUs (AMD EPYC).", "PBEsol+U single point (8 atoms, 3×3×3 k-mesh, spin-polarised): 9 s on 4 vCPUs (AMD EPYC).", "PBEsol+U search for the lowest filling of the orbitals (8 atoms, 3×3×3 k-mesh, spin-polarised, light settings): 47 s on 4 vCPUs (AMD EPYC).", "PBEsol+U single point, 5 runs (8 atoms, 3×3×3 k-mesh, spin-polarised): 6 to 8 s each on 4 vCPUs (AMD EPYC), summing to 38 s.", "HSE06 single point with band energies, 2 runs (8 atoms, 5×5×5 k-mesh, spin-polarised): 80 s (bands at 13 k-points) and 85 s (bands at 12 k-points) on 16 vCPUs (AMD EPYC).", "Together these used 2.4 vCPU-hours."]}}